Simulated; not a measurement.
{"formula": "La2YAlC", "space_group": "P4/mmm", "property": "plasma frequency and Fermi velocity", "method": {"name": "r²SCAN", "program": "The DFT code and BoltzTraP2 26.3.1", "known_error": "In our tests on 28 metals, its plasma frequencies missed the measured ones by 13% in the median and were mostly too high, most of all in the magnets Fe and FeSn, at 1.7 and 2.6 times the measured."}, "notes": ["BoltzTraP2 interpolated the bands from 2457 irreducible k-points. The sums over the Fermi surface are at 300 K, without spin–orbit coupling. The plasma frequency is Drude's, unscreened. All electrons are taken to have one mean free path λ, which isn't calculated. Correlations that make electrons heavier are left out."], "structure": {"cell": {"a": 5.22, "c": 4.931}, "sites": [["La", "2e", 0, 0.5, 0.5], ["Y", "1a", 0, 0, 0], ["Al", "1c", 0.5, 0.5, 0], ["C", "1b", 0, 0, 0.5]], "relaxed_in": "r²SCAN", "starting_structure": "a calculated one from the Alexandria database"}, "values": {"plasma_frequency_eV": 1.56, "rms_fermi_velocity_1e5_m_per_s": 2.45, "resistivity_times_mean_free_path_1e-16_ohm_m2": 54.9, "lowest_plasma_frequency_eV": 1.49, "highest_plasma_frequency_eV": 1.6, "resistivity_times_mean_free_path_along_best_axis_1e-16_ohm_m2": 54.2, "resistivity_times_mean_free_path_along_worst_axis_1e-16_ohm_m2": 56.5}, "ground_state": {"method": "r²SCAN", "program": "dft", "energy_above_hull_meV_per_atom": 61, "magnetic_order": "none"}, "notes_on_the_results": {"notes": ["The plasma frequency is 1.60 eV in the ab plane and 1.49 along c, with a root mean square of 1.56. On their own k-mesh, these sums have 0.42 states per eV and atom at the Fermi level.", "The resistivity times λ is 54.2 × 10⁻¹⁶ Ω m² in the ab plane and 56.5 along c, with a harmonic mean of 54.9."]}, "run_times": {"this_property": ["r²SCAN single point with band energies, 6 runs (5 atoms, 320 k-points): from 6 s (bands at 70 k-points) to 22 s (bands at 320 k-points) on 4 vCPUs (AMD EPYC), summing to 96 s.", "r²SCAN single point with band energies, 3 runs (5 atoms, 320 k-points): from 7 s (bands at 364 k-points) to 18 s (bands at 2,457 k-points) on 16 vCPUs (AMD EPYC), summing to 34 s.", "BoltzTraP2, band interpolation and Boltzmann transport, 5 runs (5 atoms, 7 bands): from 3 s (70 irreducible k-points) to 49 s (2,457 irreducible k-points) on 4 vCPUs (AMD EPYC), summing to 66 s.", "Together these used 20 vCPU-minutes."]}}